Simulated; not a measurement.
{"formula": "CdSiP2", "space_group": "I-42d", "property": "the band gap in LAK, TASK, mTASK or HLE17, semilocal stand-ins for a hybrid", "method": {"name": "a meta-GGA made for gaps, starting from the crystal as relaxed in r²SCAN", "program": "VASP 6.6.1", "settings": {"functional": "LAK"}, "run_in": "LAK", "in_general": "Each meta-GGA is self-consistent on the ground state's structure and magnetic order, without spin–orbit coupling. In our tests against measured gaps, mean errors for s–p semiconductors and wide-gap insulators were: TASK +0.1 and −0.5 eV, mTASK +0.4 and +0.5, LAK −0.2 and −2.4, HLE17 −0.3 and −1.7, and r²SCAN −0.6 and −2.5. All were low for oxides with empty d shells, and TASK averaged −0.7 in oxides and fluorides. VASP gives the levels, and our own scripts find the band edges. Any check in GPAW calls Libxc through a wrapper of our own for LAK and HLE17, and makes some of its PAW files afresh."}, "structure": {"cell": {"a": 5.696, "c": 10.476}, "sites": [["Cd", "4a", 0, 0, 0], ["Si", "4b", 0, 0, 0.5], ["P", "8d", 0.2963, 0.25, 0.125]], "relaxed_in": "r²SCAN", "starting_structure": "a calculated one from the Open Quantum Materials Database"}, "values": {"band_gap_in_LAK_in_eV": 1.93, "excess_of_the_least_direct_gap_over_the_band_gap_in_LAK_in_eV": 0}, "notes_on_the_results": {"notes": ["Band gap in LAK, by VASP, on the structure that r²SCAN gave: 1.93 eV, direct, at Γ.", "Band gap in r²SCAN itself, by our DFT code in the ground state: 1.60 eV, direct, at Γ."]}, "run_times": {"this_calculation": ["VASP, LAK ground state and band-edge search (8 atoms, 75 k-points): 3.3 min on 16 vCPUs (AMD EPYC)."]}}